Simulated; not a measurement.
{"formula": "Rb3La2AcTe6", "space_group": "C2/m", "property": "Bader charges", "method": {"name": "r²SCAN+rVV10, with Bader's analysis of the density", "program": "our DFT code", "known_error": "In our tests on over 100 crystals, our DFT code's and VASP's mean charges of an element differed by 0.01 e in the median, and by about 0.3 e at most, in perchlorates, where our DFT code's match a calculation with all the electrons."}, "notes": ["A Bader charge is not an oxidation state: in a salt it's usually smaller, and in an alloy it also counts how the atoms share the space.", "Our own script averages the atoms' charges, and gives any maximum of the density on a bond between two like atoms of a non-metal or metalloid to those atoms.", "The values leave out spin–orbit coupling.", "The remaining notes are on the crystal's structure and ground state.", "The gap in r²SCAN+rVV10 is typically 20 to 30% too narrow, by our tests.", "With spin–orbit coupling a gap in r²SCAN+rVV10 is usually too narrow, so it needn't be nearer the real one than the gap without."], "structure": {"cell": {"a": 8.24, "b": 14.273, "c": 8.861, "beta": 108.07}, "sites": [["Rb", "2a", 0, 0, 0], ["Rb", "4g", 0, 0.3351, 0], ["La", "4h", 0, 0.1669, 0.5], ["Ac", "2d", 0, 0.5, 0.5], ["Te", "4i", 0.23, 0, 0.7118], ["Te", "8j", 0.2412, 0.3298, 0.7125]], "relaxed_in": "r²SCAN+rVV10", "starting_structure": "a calculated one from the Alexandria database"}, "values": {"mean_charges_e": {"Rb": 0.78, "La": 1.77, "Ac": 1.92, "Te": -1.3}, "mean_basin_volumes_Å3": {"Rb": 30.3, "La": 24.1, "Ac": 27.7, "Te": 54.7}}, "ground_state": {"method": "r²SCAN+rVV10", "program": "our DFT code", "energy_above_hull_meV_per_atom": 2, "magnetic_order": "none"}, "run_times": {"this_property": ["Our DFT code, r²SCAN+rVV10 single point with Bader charges (12 atoms, 100 k-points): 15 s on 16 vCPUs (AMD EPYC)."]}}